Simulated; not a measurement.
{"formula": "CaMgSi2O6", "space_group": "C2/c", "property": "quasiparticle band gap", "method": {"name": "G₀W₀ from r²SCAN, without phonons or spin–orbit coupling", "program": "dft", "known_error": "In our tests on 11 crystals to which it gave over 7 eV, G₀W₀ from r²SCAN missed the measured band gap by 0.45 eV on average and by up to 0.9, and was too wide in all five oxides and too narrow in three of four fluorides."}, "notes": ["Excitons absorb light below this gap: by some tens of meV in a covalent semiconductor, by up to several tenths of an eV in an oxide, and by 1 to 4 eV where molecular ions or separate groups, such as NO₂⁻ or VO₄³⁻, hold them.", "The DFT code gives the quasiparticle levels, and our own scripts extrapolate them in plane waves and k-points and interpolate them onto a denser mesh of k-points.", "Coordinates of k are in the reciprocal axes of the conventional cell."], "caution": "Some of these results are doubtful; see the notes after them.", "structure": {"cell": {"a": 9.759, "b": 8.907, "c": 5.26, "beta": 105.98}, "sites": [["Ca", "4e", 0, 0.1993, 0.25], ["Mg", "4e", 0, 0.5913, 0.25], ["Si", "8f", 0.2136, 0.0935, 0.7691], ["O", "8f", 0.1157, 0.4123, 0.1425], ["O", "8f", 0.1382, 0.2505, 0.6798], ["O", "8f", 0.1494, 0.0174, 0.0028]], "relaxed_in": "r²SCAN", "starting_structure": "a measured one from the Crystallography Open Database"}, "values": {"band_gap_eV": 8.52, "gap_type": "direct, or nearly so", "valence_top_at": "Γ", "conduction_bottom_at": "Γ", "least_direct_gap_eV": 8.52, "numerical_error_eV": 0.09, "quasiparticle_weight_at_valence_top": 0.81, "quasiparticle_weight_at_conduction_bottom": 0.86, "gap_between_the_same_states_in_r²SCAN_eV": 5.96, "gap_between_the_same_states_with_bare_exchange_eV": 15.8}, "ground_state": {"method": "r²SCAN", "program": "dft", "energy_above_hull_meV_per_atom": 0, "band_gap_eV": 5.96, "magnetic_order": "none"}, "notes_on_the_results": {"notes": ["Those differ slightly, which adds to the error of any difference between the runs, and can by itself fail a check.", "Other k-points, in another valley or along a flat band, lie so near an edge in energy that whether the gap is direct is too close to tell. Taken at face value, the valence band is 0.04 eV lower at a point near k = (0, 0.5, 0) than at Γ.", "On 32 k-points, with the screening and the empty bands cut off at 100 eV, G₀W₀'s gap is an unconverged 7.98 eV. Extrapolating the mesh, from 16 and 32 points, changes that by −0.01 eV. Extrapolating the basis, by runs with harder PAW files and cutoffs of up to 260 eV on a coarser mesh, and by a remainder that is fitted to higher cutoffs in small cells, changes it by +0.56 eV. The numerical error is about ±0.09 eV, mostly from the basis.", "Leaving out phonons usually makes so wide a gap wider than the real one, but G₀W₀ itself can fall short here, and the two errors then partly cancel: against measured gaps with the phonons' narrowing removed, G₀W₀ from r²SCAN was 0.3 eV too narrow in MgO and 0.9 in LiF.", "The remaining notes are on the crystal's structure and ground state.", "Learned potentials relaxed some other structures of this formula and put them higher, and DFT didn't calculate them, so one may still be lower."]}, "run_times": {"this_property": ["G₀W₀@r²SCAN quasiparticle energies with their ground state, 2 runs (20 atoms, 563 bands, 100 eV screening cutoff): 8 s (2 k-points) and 33 s (16 k-points) on 4 vCPUs (AMD EPYC).", "G₀W₀@r²SCAN quasiparticle energies with their ground state (20 atoms, 32 k-points, 563 bands, 100 eV screening cutoff): 16 s on 16 vCPUs (AMD EPYC).", "G₀W₀@r²SCAN quasiparticle energies with their ground state, 2 runs (20 atoms, 2 k-points): 69 s (601 bands, 105 eV screening cutoff) and 2.7 min (1,122 bands, 165 eV screening cutoff) on 4 vCPUs (AMD EPYC).", "G₀W₀@r²SCAN quasiparticle energies with their ground state (20 atoms, 2 k-points, 2,156 bands, 260 eV screening cutoff): 3.4 min on 16 vCPUs (AMD EPYC).", "r²SCAN single point with band energies (20 atoms, 45 k-points, bands at 9 k-points): 11 s on 4 vCPUs (AMD EPYC).", "Together these used 77 vCPU-minutes."]}}